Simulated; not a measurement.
{"formula": "Na2CaCeF8", "space_group": "I-4m2", "property": "band gap", "method": {"name": "HSE06, without phonons or spin–orbit coupling, but for the values that name the coupling", "program": "dft", "known_error": "In our three tests on gaps that end in an empty f level, HSE06 without spin–orbit coupling lay 0 to 1.1 eV above the measured optical gap."}, "notes": ["The change that spin–orbit coupling makes to the gap is from HSE06 made self-consistent with it.", "Coordinates of k are in the reciprocal axes of the conventional cell."], "values": {"band_gap_eV": 4.73, "gap_type": "indirect, but nearly direct", "valence_top_at": "Γ", "conduction_bottom_at": "zone-boundary point k = (0.5, 0, 0.5)", "least_direct_gap_eV": 4.76, "least_direct_gap_at": "Γ", "band_gap_with_spin_orbit_eV": 4.6, "least_direct_gap_with_spin_orbit_eV": 4.62}, "structure": {"cell": {"a": 5.447, "c": 10.839}, "sites": [["Na", "2a", 0, 0, 0], ["Na", "2c", 0, 0.5, 0.25], ["Ca", "2b", 0, 0, 0.5], ["Ce", "2d", 0, 0.5, 0.75], ["F", "16j", 0.2358, 0.2566, 0.628]], "relaxed_in": "r²SCAN", "starting_structure": "a calculated one from the Alexandria database"}, "ground_state": {"method": "r²SCAN", "program": "dft", "energy_above_hull_meV_per_atom": 0, "band_gap_eV": 2.99, "magnetic_order": "none"}, "run_times": {"this_property": ["HSE06 single point with band energies (12 atoms, 75 k-points, bands at 5 k-points): 53 s on 16 vCPUs (AMD EPYC).", "r²SCAN+SOC single point with band energies (12 atoms, 36 k-points, with a search for the band edges over many further k-points): 8 s on 16 vCPUs (AMD EPYC).", "HSE06+SOC single point with band energies (12 atoms, 75 k-points, bands at 2 k-points): 2.6 min on 16 vCPUs (AMD EPYC).", "Together these used 58 vCPU-minutes."]}}